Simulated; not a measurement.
{"formula": "Rb2NaIrCl6", "space_group": "P-3m1", "property": "spin–orbit splittings at the band edges", "method": {"name": "r²SCAN with spin–orbit coupling", "program": "dft", "known_error": "In our tests on 11 semiconductors with no atom heavier than tellurium, r²SCAN's split-off energies were typically 5% under the measured ones (in Carrier and Wei, arXiv:cond-mat/0403409), while its gaps are usually too narrow, and its spin splittings have had only one test against measurement (Sakano et al., arXiv:1205.3005)."}, "notes": ["The bands, and so the gap, were made self-consistent with spin–orbit coupling, with no atom moved.", "The crystal has an inversion, which with time reversal keeps every level twofold, so no band's spins are split.", "The remaining notes are on the crystal's structure and ground state.", "In our tests on compounds of Rh, Ir, Pd, Pt or Au with oxygen or a halogen, the gap in r²SCAN+rVV10 was typically 30 to 50% narrower than HSE06's, which may itself be too wide.", "With spin–orbit coupling a gap in r²SCAN+rVV10 is usually too narrow, so it needn't be nearer the real one than the gap without."], "structure": {"cell": {"a": 6.945, "c": 6.43}, "sites": [["Rb", "2d", "1/3", "2/3", 0.2957], ["Na", "1a", 0, 0, 0], ["Ir", "1b", 0, 0, 0.5], ["Cl", "6i", 0.1613, 0.8387, 0.7111]], "relaxed_in": "r²SCAN+rVV10", "starting_structure": "a calculated one, made by putting other elements into a structure from the Materials Project or the Crystallography Open Database and relaxing it with the learned potential PET-OMat"}, "values": {"r²SCAN_gap_without_the_coupling_eV": 2.32, "r²SCAN_gap_with_the_coupling_eV": 2.18, "valence_top_at": "K", "conduction_bottom_at": "L", "valence_spin_splitting_meV": 0, "valence_spin_splitting_coefficient_α_eV_Å": 0, "conduction_spin_splitting_meV": 0, "conduction_spin_splitting_coefficient_α_eV_Å": 0}, "ground_state": {"method": "r²SCAN+rVV10", "program": "dft", "energy_above_hull_meV_per_atom": 0, "magnetic_order": "none"}, "notes_on_the_results": {"notes": ["Without the coupling, the valence edge at M has three levels within 456 meV. With it, the second pair of levels there lies 551 meV lower than the first, and the third 820 meV lower. The closest fit to one threefold level has a split-off energy of 605 meV, with the reverse of the coupling's sign in p orbitals. That doesn't count as a value, since levels so far apart may be unrelated, and fit by chance.", "Without the coupling, the conduction edge isn't a threefold level that lies clear of the other bands, so it gets no split-off energy."]}, "run_times": {"this_property": ["r²SCAN single point, 2 runs (10 atoms): 7 s (48 k-points) and 13 s (162 k-points) on 4 vCPUs (Intel Xeon).", "r²SCAN single point with band energies, 2 runs (10 atoms, 48 k-points): 11 s (bands at 21 k-points) and 14 s (bands at 41 k-points) on 4 vCPUs (Intel Xeon).", "r²SCAN+SOC single point with band energies (10 atoms, 48 k-points, with a search for the band edges over many further k-points): 12 s on 16 vCPUs (Intel Xeon).", "Together these used 6.2 vCPU-minutes."]}}